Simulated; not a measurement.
{"series": "Loss of Et from HfEtZ3 as a radical, in the gas", "what_changes": "the ligand Z, which stays", "about": "These values are gathered from the members' own records, and the series may have further members that aren't given here. A pair of members is compared in the methods that have both. The methods disagree on it if two put it in opposite orders, each by more than any stated margin, and it's otherwise too close to tell if one is within that margin. Signs are counted likewise. A percentage is null where the mean size is within the margin. Agreement between methods doesn't show that they're right.", "quantities": [{"quantity": "the reaction's enthalpy at 298 K, in kJ/mol", "methods_and_checks": ["Single points, in Gaussian bases, on PBE0-D3(BJ) structures, with shared vibrational and spin–orbit terms. CCSD(T) is in a triple-zeta basis, with MP2's correction to quadruple zeta. A member may never have been made. The check that follows covers only the members that are marked as within it. On 30 measured transition metals' bond enthalpies (nearly all to F, Cl or methyl, and none of them to Zr or Hf), ωB97M-V is off by a mean of 18 kJ/mol (4.8%), and passes the marks that were set beforehand."], "members": [{"member": "HfEt4 (Z = Et)", "ωB97M-V": 320.5, "PBE0-D3(BJ)": 302.3, "r²SCAN-D4": 289.6, "ωB97M(2)": 319.5, "CCSD(T)": 317.7}, {"member": "HfEtCl3 (Z = Cl)", "ωB97M-V": 303.2, "PBE0-D3(BJ)": 293.8, "r²SCAN-D4": 282.6, "ωB97M(2)": 307.0, "CCSD(T)": 302.4}, {"member": "HfEt(NMe2)3 (Z = NMe2, dimethylamido)", "ωB97M-V": 315.4, "PBE0-D3(BJ)": 295.8, "r²SCAN-D4": 281.0, "ωB97M(2)": 314.8, "CCSD(T)": 308.7}, {"member": "HfEt(OMe)3 (Z = OMe, methoxo)", "ωB97M-V": 300.8, "PBE0-D3(BJ)": 284.7, "r²SCAN-D4": 271.2, "ωB97M(2)": 299.7, "CCSD(T)": 296.6}], "agreement": {"margin": 4.0, "all methods": {"on_each_member's_sign": {"agree": 4, "disagree": 0}, "on_each_pair's_order": {"agree": 4, "disagree": 0, "too_close_to_tell": 2}}, "PBE0-D3(BJ) against ωB97M-V": {"on_each_member's_sign": {"agree": 4, "disagree": 0}, "on_each_pair's_order": {"agree": 4, "disagree": 0, "too_close_to_tell": 2}, "mean_difference": -15.8, "mean_absolute_difference_as_percent_of_the_mean_size": 5.1, "mean_absolute_difference_in_changes_between_members_as_percent_of_their_mean_size": 45.9}, "r²SCAN-D4 against ωB97M-V": {"on_each_member's_sign": {"agree": 4, "disagree": 0}, "on_each_pair's_order": {"agree": 4, "disagree": 0, "too_close_to_tell": 2}, "mean_difference": -28.9, "mean_absolute_difference_as_percent_of_the_mean_size": 9.3, "mean_absolute_difference_in_changes_between_members_as_percent_of_their_mean_size": 59.9}, "ωB97M(2) against ωB97M-V": {"on_each_member's_sign": {"agree": 4, "disagree": 0}, "on_each_pair's_order": {"agree": 5, "disagree": 0, "too_close_to_tell": 1}, "mean_difference": 0.275, "mean_absolute_difference_as_percent_of_the_mean_size": 0.5, "mean_absolute_difference_in_changes_between_members_as_percent_of_their_mean_size": 21.2}, "CCSD(T) against ωB97M-V": {"on_each_member's_sign": {"agree": 4, "disagree": 0}, "on_each_pair's_order": {"agree": 5, "disagree": 0, "too_close_to_tell": 1}, "mean_difference": -3.62, "mean_absolute_difference_as_percent_of_the_mean_size": 1.2, "mean_absolute_difference_in_changes_between_members_as_percent_of_their_mean_size": 26.8}}}, {"quantity": "the length of the bond that breaks, in Å", "methods_and_checks": ["Relaxed in PBE0-D3(BJ), in the DFT code. On 33 measured gas-phase bond lengths, PBE0-D3(BJ) is off by a mean of 0.009 Å (0.5%), and passes the marks that were set beforehand."], "members": [{"member": "HfEt4 (Z = Et)", "PBE0-D3(BJ)": 2.208}, {"member": "HfEtCl3 (Z = Cl)", "PBE0-D3(BJ)": 2.162}, {"member": "HfEt(NMe2)3 (Z = NMe2, dimethylamido)", "PBE0-D3(BJ)": 2.243}, {"member": "HfEt(OMe)3 (Z = OMe, methoxo)", "PBE0-D3(BJ)": 2.224}]}]}